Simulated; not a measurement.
{"formula": "La2PtAl3", "space_group": "R-3m", "property": "relaxed structure and formation energy", "method": {"name": "r²SCAN", "program": "dft", "known_error": "On alloys and other crystals with few anions or none in our tests, it missed measured formation enthalpies by 0.05 eV per atom and volumes by 1.5% on average. Its competing phases and elements may have used any of our builds. Put on one zero, their energies agreed within 0.13 meV per atom in nine of ten, but about one magnetic run in fifty ended in another state."}, "notes": ["A learned potential took the relaxation's first steps, and DFT finished it. No distortion of lower symmetry was looked for, except any that an order of spins or orbitals brings, so the crystal may be unstable against one.", "The values with spin–orbit coupling rest on a further run, with no atom moved. All the others leave it out.", "The hull is built from a list of measured and predicted phases of these elements, in the same method. Most of those were relaxed by a learned potential and then loosely by DFT, which in a few left the potential's cell as it was.", "In our tests the cohesive energies of 22 transition metals missed by 0.4 eV per atom on average, and a compound carries its elements' errors in proportion.", "The states at the Fermi level are averaged over about 0.1 eV.", "The formation energy is relative to double hcp La, fcc Pt and fcc Al."], "values": {"formation_energy_eV_per_atom": -0.784, "energy_above_hull_meV_per_atom": 50, "cohesive_energy_eV_per_atom": 4.84, "band_gap_eV": 0.0, "states_at_fermi_level_per_eV_per_atom": 0.46, "unenhanced_sommerfeld_coefficient_mJ_per_K2_per_mol_of_atoms": 1.09, "density_g_per_cm3": 7.24, "volume_Å3_per_atom": 21.17, "magnetic_order": "none", "formation_energy_with_spin_orbit_eV_per_atom": -0.778, "band_gap_with_spin_orbit_eV": 0.0, "states_at_fermi_level_with_spin_orbit_per_eV_per_atom": 0.47, "dimensions_of_bonding": 3, "is_polar": false, "nearest_neighbours_Å": {"Pt–Al": 2.81, "La–Al": 3.29}, "neighbours": {"La": "9 Al (3 at 3.29 and 6 at 3.31 Å), 3 Pt at 3.33 Å and 4 La (1 at 3.41 and 3 at 3.47 Å)", "Pt": "6 Al at 2.81 Å and 6 La at 3.33 Å [icosahedron]", "Al": "2 Pt at 2.81 Å, 4 Al at 2.84 Å and 6 La (2 at 3.29 and 4 at 3.31 Å) [icosahedron]"}, "lowest_mixture_of_other_formulas": [{"formula": "LaPtAl2", "space_group": "Cmcm", "share_of_atoms": 0.667, "formation_energy_eV_per_atom": -1.019, "structure_is_by_analogy": true}, {"formula": "LaAl", "space_group": "Cmcm", "share_of_atoms": 0.333, "formation_energy_eV_per_atom": -0.466, "structure_is_from": "the Materials Project"}], "energy_above_that_mixture_meV_per_atom": 50}, "structure": {"cell": {"a": 5.675, "c": 13.664}, "sites": [["La", "6c", 0, 0, 0.3752], ["Pt", "3a", 0, 0, 0], ["Al", "9d", 0.5, 0, 0.5]], "relaxed_in": "r²SCAN", "before_relaxation": {"source": "a calculated one from the Alexandria database", "space_group": "R-3m", "cell": {"a": 5.701, "c": 13.614}, "sites": [["La", "6c", 0, 0, 0.3762], ["Pt", "3a", 0, 0, 0], ["Al", "9d", 0.5, 0, 0.5]]}}, "notes_on_the_results": {"notes": ["Another structure of this formula, one from Alexandria in space group P6_3/mmc, lies 18 meV per atom below the crystal. That structure has a formation energy of −0.803 eV per atom and 21.4 Å³ per atom, and is listed with 12 atoms in its primitive cell. On its own mesh of k-points, that structure's gap is zero in r²SCAN.", "No lower state came from starting with parallel or opposed spins."]}, "run_times": {"relaxation_and_ground_state": ["The learned potential PET-MAD, first guess at the structure, which DFT may not use (6 atoms): 12 s on 4 vCPUs (AMD EPYC).", "r²SCAN single point, 10 runs: from 5 s (6 atoms, 400 k-points, light settings) to 18 s (12 atoms, 200 k-points, spin-polarised, light settings) on 4 vCPUs (Intel Xeon), summing to 1.9 min.", "r²SCAN single point, 2 runs (12 atoms, 200 k-points, spin-polarised, light settings): 7 to 13 s each on 16 vCPUs.", "r²SCAN relaxation (6 atoms, 7×7×7 k-mesh, 5 steps): 20 s on 4 vCPUs (Intel Xeon).", "r²SCAN single point with band energies (6 atoms, 7×7×7 k-mesh, bands at 189 k-points): 15 s on 4 vCPUs (Intel Xeon).", "r²SCAN single point with density of states (6 atoms, 5×5×5 k-mesh, 10×10×10 k-mesh for the density of states): 15 s on 4 vCPUs (Intel Xeon).", "r²SCAN+SOC single point with density of states (6 atoms, 5×5×5 k-mesh, 10×10×10 k-mesh for the density of states): 14 s on 16 vCPUs (Intel Xeon).", "Together these used 21 vCPU-minutes."]}}